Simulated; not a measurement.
{"title": "The residual resistivity of amorphous Rh65B35", "composition, at.%": {"Rh": 65.0, "B": 35.0}, "series": ["The residual resistivity of amorphous Rh–B"], "method": "The Kubo–Greenwood formula, summed by our own script on the levels and velocities of plane-wave PAW DFT in VASP 6.6.1, in r²SCAN, PBEsol and LDA, all on structures that PBEsol relaxed at 520 eV on 2×2×2 k-points. Each method has one self-consistent run on each cell, on 8 other inequivalent k-points, at 400 eV, with a Gaussian smearing of 0.1 eV and the PBE PAW datasets B and Rh. The runs have no spin, and no moments were tried. A periodic cell conducts perfectly by itself, so each one's conductivity, as a mean over directions, was summed with an added scattering rate η of 0.1 to 0.5 eV (a Lorentzian's half width), and fitted to 1/(ρ + aη) + cη. The result is the cells' mean ρ, and the extrapolation is our own. The atoms are at rest, so it leaves out phonons, as well as grain boundaries, surfaces, spin–orbit coupling and localisation beyond the cell.", "structures found by": "Three glasses of 140 atoms in a cube were quenched on the learned potential PET-MAD-XS, which has no spin, with every mass set to 40 u. Each random packing was held at 4200 K for 4 ps, cooled to 1260 K at a fixed volume, in 20 ps, and then further at zero pressure. The learned potential PET-MAD relaxed its atoms, and PBEsol then relaxed those and its volume. That is a far faster quench than any real one, and a deposited film may be less dense, differently ordered, partly crystalline or of several phases.", "our tests": "We haven't tested the size of the glass's cell, or the speed of its quench.", "lab check": "This method missed its lab check on glasses. r²SCAN (or PBEsol, for one with moments) was off by a factor of 1.5 on average, where our limit for passing is 1.35, against the measured resistivities of 14 amorphous alloys of transition metals with Si, Al or N. It was too low for 12 of them, and sevenfold too low for the richest in Si. It also put two of Ti with Si in the wrong order, among three pairs that differ only in composition. All were of two elements, only one had N, and none had Cu, Ru, Rh, Ir, B, C, O or two transition metals.", "doubts": ["Some of these results are doubtful; see the notes after them."], "results": {"r²SCAN": {"the residual resistivity, in µΩ·cm": 106, "the same from each cell alone, µΩ·cm": [102, 113, 103], "the same from η of 0.2 to 0.6 eV, µΩ·cm": 107, "states at the Fermi level, per eV and atom": 0.77}, "PBEsol": {"the residual resistivity, in µΩ·cm": 105, "the same from each cell alone, µΩ·cm": [101, 111, 102], "the same from η of 0.2 to 0.6 eV, µΩ·cm": 105, "states at the Fermi level, per eV and atom": 0.82}, "LDA": {"the residual resistivity, in µΩ·cm": 104, "the same from each cell alone, µΩ·cm": [101, 111, 102], "the same from η of 0.2 to 0.6 eV, µΩ·cm": 105, "states at the Fermi level, per eV and atom": 0.82}}, "the methods' range, as % of their mean": 2, "the relaxed cells, in PBEsol": {"density, g/cm³": 10.3, "shortest and typical distance from an atom of the first element to the nearest of the second, Å": {"B–B": [1.81, 2.67], "B–Rh": [1.99, 2.08], "Rh–Rh": [2.47, 2.63]}}, "the first cell": {"vectors, Å": [[11.658, 0.0, 0.0], [0.0, 11.658, 0.0], [0.0, 0.0, 11.658]], "atoms, Å": [["B", 10.56, 2.79, 3.17], ["B", 0.71, 2.33, 8.64], ["B", 2.76, 6.9, 5.21], ["B", 1.53, 1.48, 5.67], ["B", 0.05, 10.27, 0.05], ["B", 2.8, 11.01, 9.09], ["B", 10.58, 7.93, 6.21], ["B", 2.11, 8.44, 10.82], ["B", 10.56, 8.66, 9.07], ["B", 7.12, 3.98, 6.71], ["B", 1.64, 1.66, 0.17], ["B", 4.99, 1.8, 4.96], ["B", 6.58, 7.23, 6.67], ["B", 6.33, 3.35, 4.66], ["B", 9.49, 10.6, 3.77], ["B", 5.82, 0.18, 4.96], ["B", 7.7, 9.16, 0.81], ["B", 11.58, 11.51, 6.27], ["B", 9.03, 1.2, 7.54], ["B", 10.96, 1.17, 2.1], ["B", 5.44, 10.42, 11.5], ["B", 9.42, 2.18, 5.1], ["B", 9.09, 11.29, 10.3], ["B", 3.76, 6.04, 0.98], ["B", 1.07, 4.62, 0.54], ["B", 10.18, 2.55, 10.98], ["B", 8.53, 5.11, 11.61], ["B", 7.61, 7.61, 9.5], ["B", 4.27, 8.01, 8.69], ["B", 5.44, 6.67, 0.34], ["B", 7.34, 0.6, 2.22], ["B", 11.08, 5.15, 9.66], ["B", 5.36, 2.66, 1.35], ["B", 5.0, 8.52, 3.15], ["B", 0.64, 5.78, 2.0], ["B", 5.09, 4.8, 10.15], ["B", 9.45, 6.72, 2.43], ["B", 0.48, 8.9, 3.02], ["B", 3.09, 9.35, 5.66], ["B", 7.39, 8.87, 6.47], ["B", 9.88, 9.19, 0.69], ["B", 1.99, 4.99, 7.63], ["B", 2.6, 5.34, 4.25], ["B", 6.41, 5.54, 3.36], ["B", 5.77, 10.97, 8.25], ["B", 4.08, 2.16, 8.24], ["B", 9.8, 5.19, 8.2], ["B", 6.5, 1.87, 10.13], ["B", 3.49, 11.1, 2.8], ["Rh", 9.23, 1.05, 3.2], ["Rh", 1.66, 9.4, 1.14], ["Rh", 7.13, 3.52, 0.12], ["Rh", 4.46, 3.43, 3.81], ["Rh", 1.86, 3.39, 4.58], ["Rh", 10.79, 5.41, 0.15], ["Rh", 8.84, 10.89, 8.22], ["Rh", 3.31, 2.27, 1.5], ["Rh", 3.68, 4.18, 8.76], ["Rh", 8.65, 7.18, 0.52], ["Rh", 8.94, 8.14, 7.73], ["Rh", 5.2, 6.23, 8.06], ["Rh", 1.82, 6.73, 0.47], ["Rh", 4.78, 2.75, 10.91], ["Rh", 7.02, 2.66, 2.68], ["Rh", 0.03, 4.24, 7.85], ["Rh", 11.06, 9.77, 7.25], ["Rh", 6.73, 10.78, 6.48], ["Rh", 9.57, 6.65, 9.77], ["Rh", 9.53, 2.99, 1.26], ["Rh", 4.01, 8.12, 1.32], ["Rh", 11.02, 7.39, 4.27], ["Rh", 6.99, 1.25, 8.18], ["Rh", 5.32, 4.83, 1.59], ["Rh", 2.46, 1.95, 9.86], ["Rh", 3.94, 9.93, 7.67], ["Rh", 10.65, 5.04, 2.89], ["Rh", 3.88, 9.42, 10.35], ["Rh", 6.18, 0.8, 0.47], ["Rh", 11.38, 10.17, 4.62], ["Rh", 7.27, 1.67, 5.53], ["Rh", 4.56, 0.47, 9.46], ["Rh", 1.99, 11.05, 6.13], ["Rh", 2.62, 7.06, 7.76], ["Rh", 8.55, 11.07, 0.88], ["Rh", 1.03, 0.25, 8.34], ["Rh", 7.77, 5.75, 7.76], ["Rh", 10.93, 3.66, 5.02], ["Rh", 1.51, 0.37, 1.94], ["Rh", 10.41, 1.47, 9.13], ["Rh", 5.23, 3.2, 6.6], ["Rh", 8.97, 3.26, 7.24], ["Rh", 4.43, 7.83, 5.99], ["Rh", 8.08, 5.05, 2.1], ["Rh", 6.2, 5.51, 5.47], ["Rh", 2.15, 9.9, 3.74], ["Rh", 0.36, 3.31, 10.59], ["Rh", 0.61, 2.95, 1.8], ["Rh", 6.48, 3.71, 8.98], ["Rh", 11.63, 8.24, 10.81], ["Rh", 6.31, 8.45, 11.08], ["Rh", 1.61, 9.21, 8.88], ["Rh", 2.95, 1.0, 4.21], ["Rh", 11.2, 0.88, 0.11], ["Rh", 6.87, 10.91, 10.05], ["Rh", 8.88, 9.19, 10.47], ["Rh", 11.01, 10.64, 9.79], ["Rh", 6.51, 7.26, 2.07], ["Rh", 1.29, 8.31, 5.88], ["Rh", 9.48, 0.11, 5.74], ["Rh", 5.22, 0.74, 3.0], ["Rh", 1.82, 7.2, 3.24], ["Rh", 9.04, 9.07, 5.24], ["Rh", 7.37, 10.89, 3.82], ["Rh", 6.03, 9.92, 1.81], ["Rh", 2.24, 2.6, 7.18], ["Rh", 1.42, 5.67, 9.65], ["Rh", 2.92, 4.4, 11.33], ["Rh", 6.31, 8.76, 8.28], ["Rh", 9.17, 3.99, 9.94], ["Rh", 4.0, 6.67, 10.41], ["Rh", 10.94, 10.54, 2.01], ["Rh", 8.41, 1.46, 10.79], ["Rh", 11.28, 1.81, 6.7], ["Rh", 6.84, 5.92, 10.52], ["Rh", 9.96, 5.78, 6.2], ["Rh", 4.66, 10.12, 4.5], ["Rh", 8.5, 6.59, 4.21], ["Rh", 1.79, 11.28, 10.91], ["Rh", 3.5, 5.06, 6.13], ["Rh", 11.12, 7.7, 1.65], ["Rh", 0.96, 5.67, 5.72], ["Rh", 0.18, 1.19, 4.1], ["Rh", 11.55, 7.13, 7.99], ["Rh", 4.42, 6.5, 3.63], ["Rh", 4.36, 0.7, 6.63], ["Rh", 8.8, 8.85, 2.61], ["Rh", 8.31, 4.03, 4.7], ["Rh", 6.61, 8.16, 4.67], ["Rh", 2.52, 4.78, 2.27], ["Rh", 3.82, 11.23, 0.83]]}, "notes_on_the_results": {"doubts": ["A relaxation stopped early, with forces of up to 0.16 eV/Å and pressures of up to 0.2 GPa."]}, "run_times": ["melting and quenching, on the learned potential PET-MAD-XS, 3 runs (140 atoms): 588 to 1,142 s each on 4 vCPUs (AMD EPYC, Intel Xeon).", "relaxations with the learned potential PET-MAD, and not DFT, 3 runs (140 atoms): 22 to 39 s each on 4 vCPUs (AMD EPYC, Intel Xeon).", "PBEsol relaxation, in VASP, 10 runs (140 atoms): 1,018 to 3,366 s each on 32 vCPUs (AMD EPYC, Intel Xeon).", "r²SCAN single point with optical matrix elements, in VASP, 3 runs (140 atoms): 669 to 800 s each on 32 vCPUs (AMD EPYC).", "PBEsol single point with optical matrix elements, in VASP, 3 runs (140 atoms): 508 to 771 s each on 32 vCPUs (AMD EPYC).", "LDA single point with optical matrix elements, in VASP, 3 runs (140 atoms): 734 to 1,068 s each on 32 vCPUs (AMD EPYC, Intel Xeon)."]}